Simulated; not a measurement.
{"formula": "KSnO(PO4)", "space_group": "Pna2_1", "property": "spin–orbit splittings at the band edges", "method": {"name": "r²SCAN with spin–orbit coupling", "program": "dft", "known_error": "In our tests on 11 semiconductors with no atom heavier than tellurium, r²SCAN's split-off energies were typically 5% under the measured ones (in Carrier and Wei, arXiv:cond-mat/0403409), while its gaps are usually too narrow, and its spin splittings have had only one test against measurement (Sakano et al., arXiv:1205.3005)."}, "notes": ["The bands, and so the gap, were made self-consistent with spin–orbit coupling, with no atom moved.", "The remaining notes are on the crystal's structure and ground state.", "The gap in r²SCAN is typically 20 to 30% too narrow, by our tests."], "structure": {"cell": {"a": 13.192, "b": 6.553, "c": 10.789}, "sites": [["K", "4a", 0.1099, 0.1955, 0], ["K", "4a", 0.1271, 0.7757, 0.2575], ["Sn", "4a", 0.1271, 0.4978, 0.5536], ["Sn", "4a", 0.2482, 0.7548, 0.8029], ["P", "4a", 0.0009, 0.6575, 0.8035], ["P", "4a", 0.1762, 0.0012, 0.5508], ["O", "4a", 0.0133, 0.4884, 0.4151], ["O", "4a", 0.0135, 0.5212, 0.6868], ["O", "4a", 0.0923, 0.206, 0.2823], ["O", "4a", 0.0924, 0.7971, 0.8254], ["O", "4a", 0.1059, 0.8164, 0.529], ["O", "4a", 0.1073, 0.1859, 0.5739], ["O", "4a", 0.2282, 0.4847, 0.4168], ["O", "4a", 0.2357, 0.5352, 0.6781], ["O", "4a", 0.245, 0.0276, 0.4364], ["O", "4a", 0.2495, 0.9685, 0.6598]], "relaxed_in": "r²SCAN", "starting_structure": "a calculated one from the Materials Project"}, "values": {"r²SCAN_gap_without_the_coupling_eV": 4.07, "r²SCAN_gap_with_the_coupling_eV": 4.08, "valence_top_at": "Γ", "conduction_bottom_at": "Γ", "valence_spin_splitting_meV": 0, "valence_spin_splitting_coefficient_α_eV_Å": "under 0.05", "conduction_spin_splitting_meV": 0, "conduction_spin_splitting_coefficient_α_eV_Å": "under 0.05"}, "ground_state": {"method": "r²SCAN", "program": "dft", "energy_above_hull_meV_per_atom": 0, "magnetic_order": "none"}, "notes_on_the_results": {"notes": ["Without the coupling, neither edge is a threefold level that lies clear of the other bands, so no split-off energy is given.", "Spins at the valence edge: the band's two branches lie within 1 meV of each other. Near Γ they have no splitting that is linear in k, or one with a coefficient under 0.05 eV Å.", "Spins at the conduction edge: the band's two branches lie within 1 meV of each other. Near Γ they have no splitting that is linear in k, or one with a coefficient under 0.05 eV Å."]}, "run_times": {"this_property": ["r²SCAN+SOC single point with band energies (64 atoms, 12 k-points, with a search for the band edges over many further k-points): 10 min on 16 vCPUs (AMD EPYC)."]}}